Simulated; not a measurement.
{"what": "Modifying a surface, as before an etch: added HF, on fluorinated anatase TiO₂(101), with 5.2 terminal F and 5.2 bridging F per nm²", "coverage": "6 HF molecules in the cell, which is 5.2 per nm², or 1 for each (1×1) cell of the unreconstructed face", "series": "The coverage changes, through 1, 2, 4, 6 and 8 in the cell.", "method": "Plane-wave PAW DFT in our DFT code, with a smooth cutoff centred on 570 eV, a Γ-centred 2×2 mesh, a dipole correction, and Gaussian smearing of 0.02 eV, extrapolated to zero. Slabs and gases were relaxed in r²SCAN+rVV10. RPBE, rev-vdW-DF2 and HSE06 are single points on the r²SCAN+rVV10 structures and lattice, and of those only rev-vdW-DF2 has dispersion. The cell keeps the untreated lattice, so a modified layer can be strained. Energies have no zero-point, thermal or spin–orbit terms, and none is a barrier. Each slab's energy had a search for lower electronic states, spin-polarised ones included (a lighter one in HSE06). Each gas is the lowest of a few shapes, in each functional's own lowest spin, which needn't be the measured ground state.", "starting_surface": "Ti₄₈F₂₄O₈₄, over 116.0 Å². The slab was cut from the bulk crystal, with 4 corrugated layers, of which the lowest is held. Some of the top layer's O were each exchanged for two F, at places that were sought with the learned potential PET-MAD and ranked in r²SCAN+rVV10. Its back has the same ending, which is held too.", "search": "Basin hopping with short anneals, on the learned potentials PET-MAD-XS and PET-MAD-S (1.6), which have no spin, tried 18,202 structures, with the added atoms on the surface, in its bonds and beneath it. From the lowest, 400 more were tried on another learned potential. The lowest structures at a neighbouring coverage (after a further search) were also tried here, first on a learned potential. The surface's own atoms could move, but none was added or lost. A structure didn't count if a molecule had come off (but for a hydride that hydrogen bonds hold), if two like added atoms had bonded, if one lay among the held atoms, or if it stood over 6 Å above the starting top. DFT calculated 22 of them and relaxed 17, with PET-MAD-S choosing the optimiser's steps. The lowest in this cell needn't be the real surface's form, nor one that it can reach.", "known_errors": "This surface's values haven't been checked against measurements. On elemental metals, r²SCAN+rVV10 overbound 14 measured adatoms by a mean 12% of their bonds (0.41 eV), and RPBE erred by 5%. Against nine measured enthalpies of reactions among main-group gases, the bare electronic energies were off by a mean 2% (0.16 eV) in r²SCAN+rVV10, 8% in RPBE, 5% in rev-vdW-DF2 and 2% in HSE06. Against four of tungsten's fluorides, which also lack spin–orbit coupling, r²SCAN+rVV10 overbound by a mean 7% (0.9 eV). Removal energies haven't been checked against measurements, and aren't etch rates. They can jump by several eV between coverages, with how well the hole heals. Of about 1,600 whose remaining atoms another calculation also reached, a fifth were over 10% lower with the rest in its lowest known form. RPBE's removal energies can be far below the others'. In one test each on Si, TiN and HfO₂, relaxing the slabs in RPBE at its own volume raised them by 1, 5 and 19% (up to 0.65 eV), which closed under a fifth of that difference. A second search, twice as hard and from another seed, ended over 0.05 eV a cell above or below the first in 3 of 78 plain overlayers, and in 33 of 76 rebuilt layers. Those 33 differed by a median 3% of the mean reaction energy (0.04 eV), and four by over 10%. On the same structures and one k-point, VASP differed from our DFT code by a mean 0.7% in both 173 reaction energies (0.01 eV) and 100 removal energies (0.03 eV). Lower structures can still have been missed. A rebuilt layer's shift of levels depends on the structure that its search ended in, which all the methods share. In 76 such layers a second search moved it by a mean 22% (0.24 eV) in r²SCAN+rVV10, and by up to 2 eV, with a change of sign. It moved 78 plain overlayers' shifts by a mean 4%, and seven of those by 0.05 to 0.5 eV.", "lowest_structure_in_r²SCAN+rVV10": "Back bonds broken in the cell: 30 (6 of them to the starting surface's bridging OH, NHₓ or F). Added atoms that lie beneath a neighbour, other than H on N, O or a halogen: 0. Atoms other than H, N, O, S and halogens that lie over 1.2 Å from the starting places that they best match: 6 Ti (up to 2.9 Å; 6 lifted by over 1.5 Å, and at most 2.2). Still whole: 0 of the 6 HF. New bonds among the surface's own atoms: 6 Ti–F and 12 Ti–O.", "reaction_energies_eV (negative is downhill)": [{"reaction": "HF(g) → HF(surface, split or whole)", "mean_from_the_starting_surface": {"r²SCAN+rVV10": -0.78, "RPBE": -0.62, "rev-vdW-DF2": -0.7, "HSE06": -0.65}, "methods_on_its_sign": "they agree", "mean_from_4_to_6_in_the_cell": {"r²SCAN+rVV10": -0.74, "RPBE": -0.86, "rev-vdW-DF2": -0.71, "HSE06": -0.69}}], "taking_off_an_atom": {"about": "The energy to take one atom of the surface into the gas, alone or with ligands from within 5 Å. PET-MAD-S ranked up to 12 unlike atoms that have enough within that reach, mostly with only their own and the nearest others, and DFT relaxed what the easiest of those left behind. That had no further search, so each value is an upper bound on its reaction's energy in this cell. A lone atom was taken from a modified site. Bonds and moves are net changes, since a like atom can drop into the hole. Only these products were tried.", "from_this_surface": [{"leaves_as": "TiF₄(g)", "its_unpaired_electrons_in_r²SCAN+rVV10": 0, "energy_eV": {"r²SCAN+rVV10": 4.27, "RPBE": 1.55, "rev-vdW-DF2": 3.47, "HSE06": 3.07}, "methods_on_the_sign": "they agree", "bonds_cut": {"Ti–O": 3, "Ti–F": 4}, "its_ligands": "It had 3 of its 4 ligands, and took 1 from other atoms.", "atoms_tried": 2, "largest_move_of_the_rest_Å": 1.2}, {"leaves_as": "H₂O(g)", "its_unpaired_electrons_in_r²SCAN+rVV10": 0, "energy_eV": {"r²SCAN+rVV10": 2.84, "RPBE": 1.22, "rev-vdW-DF2": 2.42, "HSE06": 2.26}, "methods_on_the_sign": "they agree", "bonds_cut": {"O–H": 2, "Ti–O": 3}, "net_bonds_gained_by_the_rest": {"Ti–F": 1}, "its_ligands": "It had none of its 2 ligands, and took 2 from other atoms.", "atoms_tried": 2, "largest_move_of_the_rest_Å": 3.02}]}, "the_modified_layer": {"about": "All in r²SCAN+rVV10, as means over each group. For the surface's own atoms, two numbers are the values before and after the modification. Bonds are judged by distance. A back bond joins two of the starting surface's atoms, other than H and terminal groups, and counts as broken once it's 25% longer or another atom has gone into it. ICOHP (more negative for a stronger covalent bond, and not a bond energy) and the bond order ICOBI come from our DFT code's own, still provisional projection, and compare only between bonds of the same elements. Bader's charges are left out where their basins are in doubt. Löwdin's depend on the projection, and show only trends. The starting surface already has atoms like the added ones, so which count as added, here and in the structure, goes only by matching their places, and differs from the net change. That also counts any contact that has only slipped across our limit for a bond, with hardly a move.", "added_atoms": [{"atoms": "6 F, bonded to 1 Ti", "height_over_those_Å": 1.67, "Bader_charge_e": -0.56, "Löwdin_charge_e": -0.33, "F–Ti": {"length_Å": 1.736, "ICOHP_eV": -6.7, "ICOBI": 1.02}}, {"atoms": "6 H, bonded to 1 O", "height_over_those_Å": 0.83, "Bader_charge_e": 0.65, "Löwdin_charge_e": 0.41, "H–O": {"length_Å": 0.973, "ICOHP_eV": -9.57, "ICOBI": 0.74}}], "net_change_in_the_count_of_F_atoms, by_their_bonds_to_atoms_other_than_H": {"F with 2": 6}, "lowest_and_highest_added_atom_over_the_starting_top_Å": [-3.77, 1.14], "mean_distance_to_the_nearest_like_added_atom_Å": {"H": 3.77, "F": 3.78}, "the_surface's_atoms": [{"atoms": "6 O, bonded to 1 H of the added atoms", "rise_Å": 0.0, "Bader_charge_e": [-1.18, -1.24], "change_of_Löwdin_charge_e": -0.02, "back_bonds_an_atom": {"before": 3.0, "kept": 2.0, "broken": 1.0}, "kept_back_bonds": {"to": "Ti", "length_Å": [1.987, 1.992], "ICOHP_eV": [-3.74, -3.72], "ICOBI": [0.523, 0.529]}}, {"atoms": "6 lifted Ti, bonded to 1 F of the added atoms", "rise_Å": 2.23, "Bader_charge_e": [2.38, 2.43], "change_of_Löwdin_charge_e": 0.1, "back_bonds_an_atom": {"before": 6.0, "kept": 3.0, "broken": 3.0, "new": {"O": 1.0}}, "kept_back_bonds": {"to": "F, O", "length_Å": [1.948, 2.001], "ICOHP_eV": [-4.02, -3.58], "ICOBI": [0.554, 0.51]}}], "broken_back_bonds_in_the_cell": 30}, "levels_eV": {"about": "The edges are the highest filled and lowest empty levels on the mesh, from the vacuum over the top face. The whole slab's are often states of its untreated back, so the upper half's take only levels with a third or more of their weight above about the starting slab's middle, and can jump by 1 eV or more as a level crosses that share. They are a thin slab's, which may be surface states, and aren't the bulk's ionisation energy or electron affinity.", "edges": {"r²SCAN+rVV10": {"before": {"whole_slab": [-9.61, -6.77], "upper_half": [-9.61, -6.77]}, "after": {"whole_slab": [-9.19, -6.3], "upper_half": [-9.19, -6.3]}}, "HSE06": {"before": {"whole_slab": [-10.49, -6.5], "upper_half": [-10.49, -6.5]}, "after": {"whole_slab": [-10.03, -6.0], "upper_half": [-10.03, -6.0]}}}, "rise_of_the_vacuum_level_over_the_held_atoms'_potential": {"r²SCAN+rVV10": -0.43, "RPBE": -0.37, "rev-vdW-DF2": -0.4, "HSE06": -0.47}}, "other_structures": {"others_that_r²SCAN+rVV10_relaxed_to_within_0.01_to_0.2_eV_a_cell": 6, "some_with_other_sites_or_bonds (which needn't be the next lowest)": [{"r²SCAN+rVV10_energy_above_this_one_eV_a_cell": 0.27, "added_atoms": "6 H bonded to 1 O; 4 F bonded to 1 Ti; 2 F bonded to 2 Ti. Broken bonds of the surface's own: 10."}, {"r²SCAN+rVV10_energy_above_this_one_eV_a_cell": 1.93, "added_atoms": "6 H bonded to 1 F; 5 F bonded to 1 H; 1 F bonded to 1 H and 1 Ti. Broken bonds of the surface's own: 0."}]}, "structure": {"about": "Relaxed in r²SCAN+rVV10, in Cartesian Å, and without its 84 deepest atoms.", "cell": [[11.325, 0.0, 0.0], [0.0, 10.247, 0.0], [0.0, 0.0, 35.0]], "added": ["F 9.53 8.18 18.17", "F 7.65 3.06 18.17", "F 0.10 3.06 18.17", "F 3.87 3.06 18.17", "F 1.98 8.18 18.17", "F 5.76 8.18 18.17", "H 5.08 4.54 13.26", "H 1.31 4.54 13.26", "H 8.86 4.54 13.26", "H 6.97 9.67 13.26", "H 3.19 9.67 13.26", "H 10.74 9.67 13.26"], "others": ["F 1.92 0.28 16.95", "F 9.47 0.28 16.95", "F 5.70 0.28 16.95", "F 0.04 5.40 16.95", "F 3.81 5.40 16.95", "F 7.59 5.40 16.95", "Ti 0.08 3.53 16.49", "Ti 3.85 3.53 16.49", "Ti 9.52 8.65 16.49", "Ti 7.63 3.53 16.49", "Ti 5.74 8.65 16.49", "Ti 1.97 8.65 16.49", "O 1.97 3.28 16.14", "O 3.86 8.40 16.14", "O 9.52 3.28 16.14", "O 0.08 8.40 16.14", "O 7.63 8.40 16.14", "O 5.74 3.28 16.14", "O 3.85 1.77 15.61", "O 0.07 1.77 15.61", "O 9.51 6.89 15.61", "O 7.62 1.77 15.61", "O 5.73 6.89 15.61", "O 1.96 6.89 15.61", "Ti 1.95 1.50 15.25", "Ti 5.73 1.50 15.25", "Ti 9.50 1.50 15.25", "Ti 0.06 6.62 15.25", "Ti 3.84 6.62 15.25", "Ti 7.62 6.62 15.25", "F 5.83 9.81 14.71", "F 9.60 9.81 14.71", "F 2.05 9.81 14.71", "F 0.16 4.69 14.71", "F 7.71 4.69 14.71", "F 3.94 4.69 14.71", "O 5.68 1.94 13.56", "O 1.91 1.94 13.56", "O 9.46 1.94 13.56", "O 3.80 7.06 13.56", "O 7.57 7.06 13.56", "O 0.02 7.06 13.56", "O 1.77 4.34 12.43", "O 9.32 4.34 12.43", "O 5.55 4.34 12.43", "O 11.21 9.47 12.43", "O 7.44 9.47 12.43", "O 3.66 9.47 12.43", "Ti 1.87 2.47 11.77", "Ti 5.64 2.47 11.77", "Ti 9.42 2.47 11.77", "Ti 3.75 7.60 11.77", "Ti 11.30 7.60 11.77", "Ti 7.53 7.60 11.77", "O 11.30 2.13 11.55", "O 7.52 2.13 11.55", "O 3.75 2.13 11.55", "O 1.86 7.26 11.55", "O 5.64 7.26 11.55", "O 9.41 7.26 11.55", "O 3.74 5.80 10.93", "O 7.51 5.80 10.93", "O 1.85 0.68 10.93", "O 11.29 5.80 10.93", "O 9.40 0.68 10.93", "O 5.62 0.68 10.93", "Ti 1.84 5.45 10.76", "Ti 5.61 5.45 10.76", "Ti 9.39 5.45 10.76", "Ti 7.50 0.32 10.76", "Ti 11.28 0.32 10.76", "Ti 3.73 0.32 10.76"]}, "run_times": ["r²SCAN+rVV10 relaxation of the starting surface in our DFT code, with other functionals' single points (156 atoms): 939 s on 16 vCPUs (AMD EPYC).", "r²SCAN+rVV10 relaxations of a gas in our DFT code, with other functionals' single points, 3 runs (2 to 5 atoms): 167 to 1,851 s each on 8 vCPUs (AMD EPYC).", "relaxations with the treatment undone, on the learned potential PET-MAD-S (1.6): 52 s on 16 vCPUs (AMD EPYC).", "HSE06 single points in our DFT code, from r²SCAN+rVV10's states, 2 runs (156 to 165 atoms): 67 to 167 s each on one H100.", "basin hopping on the learned potentials PET-MAD-XS and PET-MAD-S (1.6), 3 runs (168 atoms): 6,852 to 8,856 s each on 16 vCPUs (AMD EPYC, Intel Xeon).", "random changes to structures, with no calculation, 2 runs: 15 s each on 4 vCPUs (AMD EPYC).", "relaxations with a learned potential, and not DFT, 3 runs (168 atoms): 4 to 44 s each on one shared H100.", "r²SCAN+rVV10 relaxations of a coverage's candidates in our DFT code, with other functionals' single points, 2 runs (168 atoms): 2,586 to 6,434 s each on 16 vCPUs (AMD EPYC, AMD EPYC 9755).", "r²SCAN+rVV10 relaxations of the surfaces that products leave behind, in our DFT code, with other functionals' single points (165 atoms): 2,640 s on 16 vCPUs (AMD EPYC)."]}